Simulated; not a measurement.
{"step": "Ir(EtCp)(chd)* → Ir(EtCp)* + chd*", "covered_by": "O*, 8 in the cell, or 5.0 a nm²", "abbreviations": {"EtCp": "ethylcyclopentadienyl, C7H9", "chd": "1,3-cyclohexadiene, C6H8"}, "face": "Ir(111)", "about": "Part of a network of reactions for the thermal atomic layer deposition of Ir on itself. The slab was cut from the crystal at rev-vdW-DF2's lattice (a = 3.859 Å), and is 11.1 Å thick, with its lowest 67% of atoms held. In rev-vdW-DF2's tests of this slab with Cl, CO and an adatom, a finer k-mesh than the energies' moved an energy of adsorption by up to 0.02 eV (1.0%), a wider cell (where the site was the same) by 0.05 eV (2.3%), and more held layers by 0.06 eV (2.9%), where the percentages are of those energies' mean size.", "method": "Plane-wave PAW DFT in our DFT code. rev-vdW-DF2 made the structures and vibrations, from starts that learned potentials proposed, and r²SCAN+rVV10, optB88-vdW and RPBE are single points on those structures. optB88-vdW is close kin to rev-vdW-DF2, so their agreement shows little. RPBE has no dispersion, so it binds large fragments too weakly, to the slab and to each other. A star marks what is adsorbed. Energies are electronic, with no zero-point energy unless they say so. PET-MAD ran with D3 dispersion. The slab is Ir150, with its lowest 100 atoms held, in a cell of 1.61 nm² by 32.5 Å, with a dipole correction. Its k-mesh is 2×2 shifted for structures and 3×3 shifted for energies, which are extrapolated from a Gaussian smearing of 0.2 eV. Each energy had a search for lower electronic states. rev-vdW-DF2's also tested for a magnet, and the other methods have spin only where it found one. In a bond or a structure the slab's atoms are marked (s) and the layer's (l), and z is from the slab's highest atom under the layer alone. Atoms count as bonded within 1.22 times the sum of their covalent radii plus 0.1 Å, and hollows of different stacking aren't told apart. Wavenumbers are with the slab held still, so by the reduced mass the stretch of a bond to one of its atoms is too low, by up to about half where that atom is much the lighter. The layer is held still too, so the stretch of a heavy atom's bond to one of its light atoms can be several times too low. The layer's copies are spectators, and whatever the equation names is added to them. Every structure has that same count, which stay whole on the slab but are arranged anew, and its energy is taken against the layer alone, as its own search arranged it, which needn't be the lowest way. What is added can squeeze the spectators into the rest of a small cell, which can cost more than on a wide face at this coverage. Only a metal atom that is added, bare or in a complex, may bond to spectators, and not if one of its ligands is their like. Any other bond to one counts as another species, and so as another step. Whether such a layer would form, or last at a process's temperature, isn't tested here. Each reactant and product is at its lowest found, in a cell of its own with the whole layer. But Ir(EtCp)(chd)* was sought by landing the free molecule, so a lower form may lie behind a barrier. A path may pass through such a form, and the values still count from the given one.", "the_layer_alone_in_rev-vdW-DF2": {"copies_by_their_bonds": {"O to 3 Ir": 8}}, "search": "The learned potential PET-MAD began 32 scans, tried tops in 64 further arrangements of the spectators, and refined the lowest. DFT tried 3 of its lowest paths, and a lower one may exist. Moves between sites, of the spectators too, are taken to be faster than the step.", "known_errors": ["Against 15 barriers of small molecules on Ru, Rh, Ir and NiAl, derived from measurements (three are those of functionals that match molecular beams, one of them RPBE), the mean absolute error was 0.41 eV (46% of the mean size) in rev-vdW-DF2, 0.50 (55%) in r²SCAN+rVV10, 0.35 (39%) in optB88-vdW and 0.16 (18%) in RPBE. On average rev-vdW-DF2 put the 7 from the gas 0.56 eV (77%) too low, the 5 splittings on the surface 0.29 eV (31%) too low and the 3 recombinations 0.28 eV (22%) too high. In rev-vdW-DF2, 29 differences between them of over 0.2 eV (0.87 on average) were 58% off, and 86% had the right sign. So rev-vdW-DF2 missed our pass mark (0.2 eV and 25%, with differences under 50% off and 85% right in sign). RPBE met it. Trends between faces are barely tested. No measured case had a halogen, a precursor or a large ligand, or was on Mo or a silicide.", "In all 26 whole reactions that were checked against tabulated enthalpies (of metal halides, carbonyls and RuO₄), all four methods put the way from the gaseous precursor to the film too far uphill, by a mean 1.6 to 1.9 eV a molecule (47% to 57% of the mean size). Their spread doesn't show this error, and how it's shared among the steps is unknown.", "That check is of clean faces. Among spectators only two values were checked, water's binding among O on Ru and CO's barrier to burning among O on Rh (with 0.44 of a layer, against the measured 0.5), and the mean absolute error was 0.18 eV (20% of the mean size) in rev-vdW-DF2, 0.33 (37%) in r²SCAN+rVV10, 0.18 (21%) in optB88-vdW and 0.27 (30%) in RPBE. These are too few for a pass.", "A lower arrangement may exist. A fragment that is no step's reactant has seldom had such a start.", "Of 161 random states and tops on covered faces, a search twice as long from another seed found one lower by over 0.1 eV for 29 (18%), by 1.12 eV at most, and only a higher one for 25. It found one for 1 of the 2 that had none.", "In 14 random cases with no spin in the narrower cells, VASP's r²SCAN+rVV10 gave the saddles' heights over their two ends within 0.008 eV of this program's on average (1.0% of their mean size), and 0.04 eV at worst."], "outcome": "On the lowest proposed path DFT couldn't converge this step's saddle, so the barrier is only an estimate, which may be too high or too low. The top is no stationary point: DFT relaxed it with its reacting coordinates held where PET-MAD's path was highest, and with springs on any other bond within the adsorbate that was about to part. ", "in_rev-vdW-DF2": {"apart": {"Ir(EtCp)(chd)*": "C to 1 Ir"}, "at_the_top": {"bonds_to_the_slab_Å": {"C18–Ir(s)": [2.15]}, "own_bonds_Å": {"C2–C6": 1.53, "Ir1–C9": 2.32, "C6–C9": 1.5, "Ir1–C10": 2.19, "C9–C10": 1.44, "Ir1–C12": 2.17, "C10–C12": 1.45, "Ir1–C14": 2.21, "C12–C14": 1.44, "Ir1–C16": 2.28, "C9–C16": 1.43, "C14–C16": 1.43, "Ir1–C18": 2.17, "Ir1–H19": 1.85, "C18–H19": 1.27, "Ir1–C20": 2.13, "C18–C20": 1.48, "Ir1–C22": 2.2, "C20–C22": 1.43, "C22–C24": 1.51, "C24–C27": 1.53, "Ir1–C30": 2.16, "C18–C30": 1.48, "C27–C30": 1.51}, "bader_charge_e": 0.49, "bader_charges_e": {"Ir1": 0.56, "C2": 0.03, "C6": 0.07, "C9": -0.05, "C10": -0.11, "C12": -0.11, "C14": -0.1, "C16": -0.08, "C18": -0.2, "C20": -0.11, "C22": -0.07, "C24": 0.07, "C27": 0.06, "C30": -0.1}, "work_function_eV": {"the_layer_alone": 6.11, "with_it": 4.51}, "wavenumbers_cm-1": "20 30 42 55 62 70 94 102 117 142 165 208 215 248 284 307 345 354 369 406 414 467 539 573 576 584 635 642 688 761 777 811 816 817 843 851 866 874 885 895 900 934 968 971 979 996 1000 1008 1032 1040 1043 1051 1080 1118 1159 1196 1201 1205 1220 1251 1254 1301 1308 1323 1336 1351 1359 1362 1377 1400 1423 1424 1438 1439 1444 1462 1804 2916 2920 2930 2937 2962 2981 2984 3005 3011 3036 3087 3092 3134 3136 3148 3158", "to_the_nearest_spectators_Å": ["H31–O(l) 2.13", "H21–O(l) 2.25", "H17–O(l) 2.31"]}}, "notes": ["The clean face's top is no saddle.", "In RPBE the reactant lies above the free molecule at this structure, so barriers and rates from that state mean little there."], "doubts": ["The barrier to getting through the layer from the gas has no estimate here, and may be what limits this step.", "Some of these results are doubtful; see the notes after them."], "notes_on_the_results": {"doubts": ["In rev-vdW-DF2 1 of 5 starts of Ir(EtCp)(chd)* didn't stay as they were. The lowest of those became IrH(cyclo[CCHCH2CH2CHCH])(EtCp)*, 0.15 eV below the given state, which may be short-lived."]}, "run_times": ["a search for a fragment's layers with the learned potential PET-MAD (179 atoms): 2,130 s on 16 vCPUs (AMD EPYC).", "anneals by molecular dynamics, and relaxations with a learned potential, and not DFT (158 atoms): 141 s on one shared H100.", "relaxations with a learned potential, and not DFT (158 atoms): 1 s on one shared H100.", "rev-vdW-DF2 relaxation of a slab in our DFT code, 4 runs (158 atoms): 162 to 243 s each on 16 vCPUs (AMD EPYC).", "a run of our DFT code that needed more memory, 3 runs (158 to 189 atoms): 204 to 355 s each on 16 vCPUs (AMD EPYC).", "rev-vdW-DF2 single point on a slab in our DFT code, with a search for lower electronic states, 3 runs (158 to 189 atoms): 683 to 1,215 s each on 32 vCPUs (AMD EPYC).", "a search for a fragment's poses with the learned potential PET-MAD (181 atoms): 1,815 s on 16 vCPUs (AMD EPYC).", "a search for a step's saddles with the learned potential PET-MAD, 2 runs (181 to 189 atoms): 5,609 to 9,580 s each on 16 vCPUs (AMD EPYC, Intel Xeon).", "a search for a fragment's poses among spectators with the learned potential PET-MAD (189 atoms): 1,048 s on 16 vCPUs (AMD EPYC).", "rev-vdW-DF2 search for a saddle and its ends in our DFT code, with the learned potential PET-MAD choosing the steps (189 atoms): 33,873 s on 16 vCPUs (AMD EPYC).", "r²SCAN+rVV10 single point on a slab in our DFT code, with a search for lower electronic states, 2 runs (158 to 189 atoms): 733 to 1,995 s each on 16 vCPUs (AMD EPYC, Intel Xeon).", "optB88-vdW single point on a slab in our DFT code, with a search for lower electronic states, 2 runs (158 to 189 atoms): 217 to 450 s each on 16 vCPUs (AMD EPYC, Intel Xeon).", "RPBE single point on a slab in our DFT code, with a search for lower electronic states, 2 runs (158 to 189 atoms): 166 to 384 s each on 16 vCPUs (AMD EPYC, Intel Xeon).", "rev-vdW-DF2 single point on a slab in our DFT code, with a search for lower electronic states (158 atoms): 92 s on 16 vCPUs (AMD EPYC).", "rev-vdW-DF2 force constants of an adsorbate by finite differences in our DFT code, 6 runs (189 atoms): 1,702 to 3,250 s each on 16 vCPUs (AMD EPYC, Intel Xeon)."]}